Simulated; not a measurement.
{"formula": "NaGaSn2F8", "space_group": "P-1", "property": "relaxed structure and formation energy", "method": {"name": "r²SCAN", "program": "dft", "known_error": "On oxides and halides in our tests, it missed measured formation enthalpies by 0.07 eV per atom and volumes by 1% on average. Its competing phases and elements may have used any of our builds. Put on one zero, their energies agreed within 0.13 meV per atom in nine of ten, but about one magnetic run in fifty ended in another state."}, "notes": ["The values with spin–orbit coupling rest on a further run, with no atom moved. All the others leave it out.", "The hull is built from a list of measured and predicted phases of these elements, in the same method. Most of those were relaxed by a learned potential and then loosely by DFT, which in a few left the potential's cell as it was.", "A label such as F1 counts that element's sites, in the structure's order.", "The formation energy is relative to bcc Na, α-Ga, grey Sn and F₂ molecules.", "Our list of phases has no other structure of this formula, so none was compared.", "The gap of a halide in r²SCAN is typically 25 to 35% too narrow, by our tests."], "caution": "Some of these results are doubtful; see the notes after them.", "structure": {"cell": {"a": 5.146, "b": 5.228, "c": 7.005, "alpha": 98.73, "beta": 99.63, "gamma": 85.5}, "sites": [["Na", "1a", 0, 0, 0], ["Ga", "1b", 0, 0, 0.5], ["Sn", "2i", 0.5073, 0.4788, 0.7402], ["F", "2i", 0.2158, 0.211, 0.721], ["F", "2i", 0.1366, 0.7064, 0.6115], ["F", "2i", 0.2561, -0.0324, 0.3367], ["F", "2i", 0.329, 0.6866, 0.984]], "relaxed_in": "r²SCAN", "before_relaxation": {"source": "a calculated one from the Alexandria database", "space_group": "P-1", "cell": {"a": 5.21, "b": 5.285, "c": 7.055, "alpha": 91.44, "beta": 93.79, "gamma": 91.21}, "sites": [["Na", "1a", 0, 0, 0], ["Ga", "1b", 0, 0, 0.5], ["Sn", "2i", 0.4984, 0.4963, 0.7388], ["F", "2i", 0.1792, 0.193, 0.7191], ["F", "2i", 0.1933, 0.7106, 0.567], ["F", "2i", 0.2385, 0.0922, 0.316], ["F", "2i", 0.3127, 0.6782, 0.9681]]}}, "values": {"formation_energy_eV_per_atom": -2.645, "energy_above_hull_meV_per_atom": 48, "cohesive_energy_eV_per_atom": 4.1, "band_gap_eV": 3.58, "gap_is_direct": false, "least_direct_gap_eV": 3.63, "density_g_per_cm3": 4.37, "volume_Å3_per_atom": 15.28, "magnetic_order": "none", "formation_energy_with_spin_orbit_eV_per_atom": -2.64, "band_gap_with_spin_orbit_eV": 3.56, "least_direct_gap_with_spin_orbit_eV": 3.61, "dimensions_of_bonding": 3, "is_polar": false, "nearest_neighbours_Å": {"Ga–F": 1.86, "Sn–F": 2.11, "Na–F": 2.27}, "neighbours": {"Na": "6 F (2 at 2.27, 2 at 2.52 and 2 at 2.80 Å) [2 more F at 3.08 Å]", "Ga": "6 F (2 at 1.86, 2 at 1.87 and 2 at 1.99 Å) [GaF₆ octahedron, angles 85 to 95°]", "Sn": "5 F (4 at 2.11 to 2.29 and 1 at 2.57 Å)", "F1": "1 Ga at 1.99 Å, 1 Sn at 2.11 Å (Ga–F–Sn 134°) and 1 Na at 2.80 Å", "F2": "1 Ga at 1.86 Å and 1 Sn at 2.29 Å (Ga–F–Sn 147°)", "F3": "1 Ga at 1.87 Å, 1 Na at 2.52 Å and 1 Sn at 2.57 Å", "F4": "2 Sn at 2.18 and 2.24 Å and 1 Na at 2.27 Å"}, "shortest_distances_of_other_pairs_Å": {"Sn–Sn": 3.39, "Na–Ga": 3.5, "Ga–Sn": 3.77, "Na–Sn": 3.85}, "lowest_mixture_of_other_formulas": [{"formula": "NaGaF4", "space_group": "Pbcn", "share_of_atoms": 0.5, "formation_energy_eV_per_atom": -2.979, "structure_is_by_analogy": true}, {"formula": "SnF2", "space_group": "Pbcn", "share_of_atoms": 0.5, "formation_energy_eV_per_atom": -2.406, "structure_is_from": "our own calculations"}], "energy_above_that_mixture_meV_per_atom": 48}, "notes_on_the_results": {"notes": ["DFT reaches this structure both by itself and after a learned potential has taken the relaxation's first steps. No distortion of lower symmetry was looked for, except any that an order of spins or orbitals brings, so the crystal may be unstable against one.", "The crystal's relaxation moved far from the starting structure.", "Through its 6 F, Na shares edges with 2 Ga and 2 Sn, and corners with 4 Sn. Through its 6 F, Ga shares edges with 2 Na, and corners with 6 Sn. Through its 5 F, Sn shares edges with 1 Na and 1 Sn, and corners with 2 Na and 3 Ga.", "The SnF₂ in the mixture lies 4 meV per atom below a measured form, which is in space group C2/c (COD 1523455).", "No moments survive from a start with parallel spins.", "The band gap is indirect, from the zone-boundary point k = (0, 0.5, 0) to Γ. The least direct gap lies at the zone-boundary point k = (0, 0.5, 0). Here k is in the reciprocal axes of the conventional cell."]}, "run_times": {"relaxation_and_ground_state": ["The learned potential PET-MAD, first guess at the structure, which DFT may not use (12 atoms): 10 s on 4 vCPUs (Intel Xeon).", "r²SCAN single point, 3 runs (12 atoms): from 10 s (36 k-points) to 38 s (60 k-points, spin-polarised) on 4 vCPUs (Intel Xeon), summing to 76 s.", "r²SCAN single point (12 atoms, 196 k-points): 18 s on 16 vCPUs (Intel Xeon).", "r²SCAN relaxation, 3 runs (12 atoms): from 7 s (36 k-points, 2 steps) to 26 s (60 k-points, 9 steps) on 16 vCPUs (Intel Xeon), summing to 45 s.", "r²SCAN single point with band energies (12 atoms, 60 k-points, bands at 190 k-points): 9 s on 16 vCPUs (Intel Xeon).", "r²SCAN single point with band energies (12 atoms, 60 k-points, bands at 45 k-points): 21 s on 4 vCPUs (Intel Xeon).", "r²SCAN+SOC single point with band energies (12 atoms, 36 k-points, bands at 12 k-points): 18 s on 16 vCPUs (Intel Xeon).", "Together these used 31 vCPU-minutes."]}}